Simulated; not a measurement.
{"formula": "Na2ClF", "space_group": "P4/nmm", "property": "electric field gradients and quadrupole couplings", "method": {"name": "r²SCAN", "program": "dft", "known_error": "In our tests on 74 crystals, 83 quadrupole couplings of various elements lay typically 10% from the measured ones, and within 25% four times in five, though small ones can be far off."}, "notes": ["The gradients are for atoms at rest. Vzz is the tensor's principal value of largest size. A coupling is the size of eQVzz/h, for the isotope's tabulated quadrupole moment Q (Stone, IAEA, INDC(NDS)-0833, 2021). A site's number counts its element's sites in the structure's order.", "The remaining notes are on the crystal's structure and ground state.", "The gap of a halide in r²SCAN is typically 25 to 35% too narrow, by our tests."], "structure": {"origin_choice": 2, "cell": {"a": 4.159, "c": 8.354}, "sites": [["Na", "2a", 0.75, 0.25, 0], ["Na", "2c", 0.25, 0.25, 0.3475], ["Cl", "2c", 0.25, 0.25, 0.6754], ["F", "2c", 0.25, 0.25, 0.0855]], "relaxed_in": "r²SCAN", "starting_structure": "a calculated one from the Alexandria database"}, "values": {"sites": {"Na1": {"Vzz_1e21_V_per_m2": 1.7, "asymmetry": 0.0, "isotope": "23Na", "quadrupole_coupling_size_MHz": 4.28, "highest_NQR_line_MHz": 2.14}, "Na2": {"Vzz_1e21_V_per_m2": -1.51, "asymmetry": 0.0, "isotope": "23Na", "quadrupole_coupling_size_MHz": 3.81, "highest_NQR_line_MHz": 1.9}, "Cl": {"Vzz_1e21_V_per_m2": -0.6, "asymmetry": 0.0, "Vzz_axis": "along c (towards a neighbouring Na)", "isotope": "35Cl", "quadrupole_coupling_size_MHz": 1.18, "highest_NQR_line_MHz": 0.592}, "F": {"Vzz_1e21_V_per_m2": -0.43, "asymmetry": 0.0}}}, "ground_state": {"method": "r²SCAN", "program": "dft", "energy_above_hull_meV_per_atom": 51, "magnetic_order": "none"}, "notes_on_the_results": {"notes": ["By Löwdin's projections, Cl's p orbital along the axis of Vzz holds 1.92 electrons, and the two across it 1.92 each on average. These counts move charge from anions to cations, so they compare only between sites with like neighbours, and to about 0.03 electron. In our tests an imbalance of under 0.2 electron followed the gradient poorly."]}, "run_times": {"this_property": ["r²SCAN single point with electric field gradients (8 atoms, 294 k-points): 8 s on 4 vCPUs (Intel Xeon).", "r²SCAN single point (8 atoms, 294 k-points): 7 s on 4 vCPUs (Intel Xeon).", "Together these used 60 vCPU-seconds."]}}